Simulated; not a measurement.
{"formula": "KHSiO3", "space_group": "Cmce", "property": "orbital make-up of the electronic states", "method": {"name": "r²SCAN, with Löwdin's projections of the states", "program": "our DFT code", "known_error": "In our tests on 61 crystals, our DFT code and VASP agreed within 0.05 eV on a centre and 1 point on a share nine times in ten, but another choice of orbitals often changes a share by 10 to 60% of itself, and typically moves a centre by 0.1 eV, or by 0.3 for an early metal's d and 0.7 for a metal's p."}, "notes": ["Our DFT code projects the states on free atoms' orbitals, made orthogonal by Löwdin's method, and our own script averages over energy, so counts and shares are approximate.", "A shell's centre is the mean energy of the middle 80% of its filled states, over all its element's atoms, and its marks are the means around their 10% and 90% points. Its count includes its share of the bonds, so a formally empty shell has one too.", "What a shell has below the lowest energy that is counted, as in the 2s bands of N, O and F, is left out, so its count can be short.", "Energies are from the valence-band top, and states are counted down to −12 eV, or −17 for K 3p. A shell may have gaps between its marks, so its centre is a mean and needn't be a level. Weight in a distant band can pull a mark far out, and the centre too.", "The shares of the highest filled and the lowest empty state are means over any states that are degenerate with them. Those within 0.3 eV can differ, since a flatter band nearby can outweigh that state.", "The remaining notes are on the crystal's structure and ground state.", "The gap in r²SCAN is typically 20 to 30% too narrow, by our tests."], "caution": "Some of these results are doubtful; see the notes after them.", "values": {"filled_shells": {"K 3p": {"electrons_per_atom": 6.0, "centre_eV": -11.1, "lower_mark_eV": -11.3, "upper_mark_eV": -10.9}, "H 1s": {"electrons_per_atom": 0.4, "centre_eV": -6.34, "lower_mark_eV": -7.7, "upper_mark_eV": -4.8}, "Si 3p": {"electrons_per_atom": 0.9, "centre_eV": -4.17, "lower_mark_eV": -6.8, "upper_mark_eV": -1.3}, "O 2p": {"electrons_per_atom": 5.2, "centre_eV": -2.33, "lower_mark_eV": -6.4, "upper_mark_eV": -0.3}}, "shares_within_0.3_eV_of_the_valence_band_top_percent": {"O 2p": 97, "Si 3p": 1, "the rest": 2}, "shares_within_0.3_eV_of_the_conduction_band_bottom_percent": {"O 2p": 2, "H 1s": 1, "Si 3p": 1, "the rest": 96}, "shares_of_the_highest_filled_state_percent": {"O 2p": 98, "the rest": 2}, "shares_of_the_lowest_empty_state_percent": {"H 1s": 1, "the rest": 98}}, "structure": {"cell": {"a": 11.537, "b": 9.622, "c": 11.221}, "sites": [["K", "8e", 0.25, 0.2378, 0.25], ["K", "8f", 0, 0.1806, 0.5424], ["H", "8c", 0.25, 0.25, 0], ["H", "8f", 0, 0.1659, 0.3092], ["Si", "8d", 0.1976, 0, 0], ["Si", "8f", 0, 0.0161, 0.8152], ["O", "8f", 0, 0.0606, 0.3149], ["O", "8f", 0, 0.1789, 0.8004], ["O", "16g", 0.1131, 0.0469, 0.1122], ["O", "16g", 0.2273, 0.1346, 0.5339]], "relaxed_in": "r²SCAN", "starting_structure": "a measured one from the Crystallography Open Database"}, "ground_state": {"method": "r²SCAN", "program": "our DFT code", "energy_above_hull_meV_per_atom": 0, "magnetic_order": "none"}, "notes_on_the_results": {"notes": ["The highest energy at which K 3p holds most of the states is −10.81 eV, and the next band begins 2.40 eV above that.", "The rest of the states lies in shells that aren't named, such as most elements' outer s, or in no orbital, as between the atoms. At the conduction-band bottom it is so large that the named shells are a poor description. Most metals' empty p shells aren't projected on, so their neighbours' counts and shares take in part of that weight."]}, "run_times": {"this_property": ["Our DFT code, r²SCAN single point with density of states (48 atoms, 48 k-points, 320-point k-mesh for the density of states): 73 s on 16 vCPUs (AMD EPYC)."]}}